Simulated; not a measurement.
{"formula": "PdBi4", "space_group": "P4/nbm", "property": "relaxed structure and formation energy", "method": {"name": "r²SCAN+rVV10", "program": "dft"}, "notes": ["A learned potential took the relaxation's first steps, and DFT finished it. No distortion of lower symmetry was looked for, except any that an order of spins or orbitals brings, so the crystal may be unstable against one.", "The values with spin–orbit coupling rest on a further run, with no atom moved. All the others leave it out. In our tests on four compounds of Pb, formation energies lay 0.12 eV per atom below measured enthalpies on average without the coupling, and 0.03 below with it.", "The hull is built from a list of measured and predicted phases of these elements, in the same method. Most of those were relaxed by a learned potential and then loosely by DFT, which in a few left the potential's cell as it was.", "In our tests the cohesive energies of 22 transition metals missed by 0.4 eV per atom on average, and a compound carries its elements' errors in proportion.", "Without spin–orbit coupling, which lowers free atoms of Tl, Pb, Bi and Po, the cohesive energy is too high.", "The states at the Fermi level are averaged over about 0.1 eV.", "The formation energy is relative to fcc Pd (ferromagnetic in r²SCAN+rVV10, unlike the real metal; the moments lower that metal by about 10 meV per Pd atom) and rhombohedral Bi.", "Our list of phases has no other structure of this formula, so none was compared."], "values": {"formation_energy_eV_per_atom": -0.078, "energy_above_hull_meV_per_atom": 56, "cohesive_energy_eV_per_atom": 3.0, "band_gap_eV": 0.0, "states_at_fermi_level_per_eV_per_atom": 0.42, "unenhanced_sommerfeld_coefficient_mJ_per_K2_per_mol_of_atoms": 1.0, "density_g_per_cm3": 11.27, "volume_Å3_per_atom": 27.78, "magnetic_order": "none", "formation_energy_with_spin_orbit_eV_per_atom": -0.051, "band_gap_with_spin_orbit_eV": 0.0, "states_at_fermi_level_with_spin_orbit_per_eV_per_atom": 0.44, "dimensions_of_bonding": 3, "is_polar": false, "nearest_neighbours_Å": {"Pd–Bi": 2.93}, "neighbours": {"Pd": "8 Bi at 2.93 Å", "Bi": "2 Pd at 2.93 Å (108° apart) and 7 Bi at 3.32 to 3.48 Å"}, "lowest_mixture_of_other_formulas": [{"formula": "PdBi2", "space_group": "Fm-3m", "share_of_atoms": 0.6, "formation_energy_eV_per_atom": -0.222, "structure_is_from": "Alexandria"}, {"formula": "Bi", "share_of_atoms": 0.4}], "energy_above_that_mixture_meV_per_atom": 56}, "structure": {"origin_choice": 2, "cell": {"a": 6.685, "c": 6.215}, "sites": [["Pd", "2a", 0.25, 0.25, 0], ["Bi", "8m", 0.0714, 0.9286, 0.2561]], "relaxed_in": "r²SCAN+rVV10", "before_relaxation": {"source": "a calculated one, made by putting other elements into a structure from the Materials Project or the Crystallography Open Database and relaxing it with the learned potential PET-OMat", "space_group": "P4/nbm", "origin_choice": 2, "cell": {"a": 6.801, "c": 6.159}, "sites": [["Pd", "2a", 0.25, 0.25, 0], ["Bi", "8m", 0.0772, 0.9228, 0.2555]]}}, "notes_on_the_results": {"notes": ["The PdBi₂ in the mixture lies 8 meV per atom below a measured form, which is in space group C2/m (COD 9012855).", "No moments survive from a start with parallel spins."], "on_the_method": {"known_error": "On compounds with a large volume per atom in our tests, it missed measured formation enthalpies by 0.06 eV per atom and volumes by 1.7% on average. Its competing phases and elements may have used any of our builds. Put on one zero, their energies agreed within 0.13 meV per atom in nine of ten, but about one magnetic run in fifty ended in another state."}}, "run_times": {"relaxation_and_ground_state": ["The learned potential PET-MAD, first guess at the structure, which DFT may not use (10 atoms): 12 s on 4 vCPUs (AMD EPYC).", "r²SCAN+rVV10 single point, 4 runs (10 atoms): from 12 s (128 k-points, light settings) to 18 s (128 k-points, spin-polarised, light settings) on 4 vCPUs (AMD EPYC), summing to 63 s.", "r²SCAN+rVV10 relaxation, 2 runs (10 atoms): 8 s (128 k-points, 7 steps) and 12 s (320 k-points, 4 steps) on 16 vCPUs (AMD EPYC).", "r²SCAN+rVV10 single point with band energies (10 atoms, 180 k-points, bands at 97 k-points): 10 s on 16 vCPUs (AMD EPYC).", "r²SCAN+rVV10 single point with density of states (10 atoms, 5×5×5 k-mesh, 10×10×10 k-mesh for the density of states): 13 s on 16 vCPUs (AMD EPYC).", "r²SCAN+rVV10+SOC single point with density of states (10 atoms, 5×5×5 k-mesh, 10×10×10 k-mesh for the density of states): 34 s on 16 vCPUs (AMD EPYC).", "Together these used 26 vCPU-minutes."]}}